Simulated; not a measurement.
{"formula": "AcZn3N3", "space_group": "P6_3/m", "property": "refractive index and optical absorption", "method": {"name": "r²SCAN by independent particles, moved to HSE06's gap, without excitons, local fields, phonons or spin–orbit coupling", "program": "dft", "known_error": "In our tests on 54 crystals with direct gaps over 1.2 eV, it missed the refractive index measured below the gap by 3% on average, while Abbe numbers were about a quarter too high, and absorption near the edge was often only half the measured."}, "notes": ["The onsets share the error of HSE06's gap. In our tests on 150 semiconductors to which it gave 1 to 4 eV, HSE06 missed the measured gap by 0.3 eV on average, and was up to about 1 eV too narrow in ionic ones."], "caution": "Some of these results are doubtful; see the notes after them.", "values": {"refractive_index_at_long_wavelengths": 2.49, "electronic_permittivity": 6.21, "refractive_index_at_589_nm": 2.62, "refractive_index_at_589_nm_by_polarisation": {"across c": 2.61, "along c": 2.64}, "birefringence_at_long_wavelengths": 0.161, "birefringence_at_589_nm": 0.029, "abbe_number": null, "onset_of_direct_absorption_at_1_per_μm_eV": 1.55, "onset_above_band_gap_eV": 0.05, "onset_of_direct_absorption_at_10_per_μm_eV": 3.4, "direct_absorption_at_589_nm_per_μm": 2.0, "efficiency_of_an_ideal_solar_cell_0.5_μm_thick_by_direct_absorption_percent": 26.7}, "structure": {"cell": {"a": 8.567, "c": 3.372}, "sites": [["Zn", "6h", 0.2981, 0.011, 0.25], ["Ac", "2c", "1/3", "2/3", 0.25], ["N", "6h", 0.3996, 0.2733, 0.25]], "relaxed_in": "r²SCAN", "starting_structure": "a calculated one from the Alexandria database"}, "ground_state": {"method": "r²SCAN", "program": "dft", "energy_above_hull_meV_per_atom": 0, "magnetic_order": "none"}, "notes_on_the_results": {"notes": ["Every transition is moved up by 0.72 eV, which makes the least direct gap 1.50 eV, as in HSE06. That is also its band gap.", "The transition across r²SCAN's least direct gap, at Γ, is allowed: its Kane energy 2|p|²/m is 1.42 eV, as a mean over polarisations (0.00 across c and 4.3 along c).", "Some polarisation reaches 1 per μm at 1.51 eV, and at 2.53 eV all of them do, a spread of 1.02 eV. By axis, it is first reached at 2.53 eV across c and 1.51 eV along c.", "Up to 9 eV, the mean ε₂, smoothed by 0.1 eV, has peaks of 0.53 at 1.8 eV, 10 at 6.1 eV and 5.9 at 8.1 eV.", "Light of 589 nm lies above the direct gap, so the index there is the real part of a complex one, which we haven't tested and which can change fast with the wavelength. The mean index rises by 0.1935 from 656 to 486 nm, for an Abbe number of 8.4, which doesn't count, since the crystal absorbs at or near those wavelengths.", "Sunlight (AM1.5G) offers 28.9 mA/cm² above the band gap of 1.50 eV, of which a film 500 nm thick on a mirror, with no reflection at its front, absorbs 24.1. With only the radiative loss of a perfect absorber with that gap, a film's efficiency would be 26.7%.", "The remaining notes are on the crystal's structure and ground state.", "At its size, the gap in r²SCAN is typically 20 to 40% too narrow, by our tests, and can be under half the real one."]}, "run_times": {"this_property": ["HSE06 single point (14 atoms, 128 k-points): 69 s on 16 vCPUs (Intel Xeon).", "r²SCAN single point with independent-particle optics, 2 runs (14 atoms, 176 k-points): 52 s (1 k-point for the optics, 43 empty bands) and 19 min (69 empty bands, k·p interpolation between the k-points) on 4 vCPUs (Intel Xeon).", "Together these used 99 vCPU-minutes."]}}